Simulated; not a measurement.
{"formula": "RbYS2", "space_group": "R-3m", "property": "point defect", "of": {"defect": "interstitial H"}, "method": {"name": "DD-RSH-CAM supercell at one k-point, with the atoms held where r²SCAN+rVV10 left them after a search in PBEsol, and corrected for its size", "program": "VASP 6.6.1, with our DFT code for the band gap and the permittivities, and pydefect 0.10.1 for the correction", "known_error": "Hydrogen's levels were 0.13 eV from measured ones on average in eight semiconductors, though in wide gaps it came out deep where a shallow state is also seen."}, "notes": ["Charges from +1 to −1 were calculated, in a supercell of 48 atoms whose images lie 11.4 Å apart. There, at one mean-value k-point, away from Γ, VASP relaxed ten defect structures with PBEsol, and then, with r²SCAN+rVV10, the best at each charge that the defect held. A relaxation stops, often at its first step in the second functional, once it is predicted to gain under 4 meV more in the first or 8 meV in the second, and that gain is counted. One that runs out of steps may have up to 50 meV left. The size correction (after Kumagai and Oba) uses a static permittivity of 7.2 to 12.4 by axis.", "VASP then ran DD-RSH-CAM on four of the defect's structures and on the perfect cell, with the atoms held. Those are the states that were stable in r²SCAN or might become so, and the hybrid hasn't tested any other charge. The valence-band top is the perfect cell's highest level, moved by r²SCAN's step from its k-point to the true top, and the gap of 4.1 eV is DD-RSH-CAM's by our DFT code. DD-RSH-CAM's share of exact exchange falls from 100% at short range to 22% at long range, which is the inverse of the crystal's electronic permittivity, and is half way between at 0.4 Å.", "Only its likeliest places were calculated, so a lower one may have been missed. Only the nearest neighbours are listed, so longer bonds may be left out.", "The remaining notes are on the crystal's structure and ground state.", "The gap in r²SCAN+rVV10 is typically 20 to 30% too narrow, by our tests."], "structure": {"cell": {"a": 4.046, "c": 22.828}, "sites": [["Rb", "3a", 0, 0, 0], ["Y", "3b", 0, 0, 0.5], ["S", "6c", 0, 0, 0.2313]], "relaxed_in": "r²SCAN+rVV10", "starting_structure": "a measured one from the Crystallography Open Database"}, "values": {"host_band_gap_eV": 4.07, "stable_charges": [1, -1], "transition_levels": [{"charges": "+1/-1", "above_valence_band_eV": 2.7, "below_conduction_band_eV": 1.37}]}, "ground_state": {"method": "r²SCAN+rVV10", "program": "our DFT code", "energy_above_hull_meV_per_atom": 0, "magnetic_order": "none"}, "notes_on_the_results": {"notes": ["As the Fermi level rises through the gap, the defect's charge goes from +1 to −1. (+1/−1) lies 2.70 eV above the valence-band top and 1.37 eV below the conduction-band bottom. It takes more than one electron at once (negative U), and there the charge 0 lies 0.60 eV higher.", "Counting from the valence-band top, the study from r²SCAN+rVV10's energies, in HSE06's gap of 3.3 eV, has (+1/−1) at 2.10 eV. That puts (+1/−1) 1.16 eV below HSE06's conduction-band bottom.", "At a charge of +1, it has 1 S at 1.37 Å. At a charge of −1, it has 1 Y at 2.07 Å and 3 Rb at 2.62 Å."]}, "run_times": {"this_property": ["Our DFT code, r²SCAN DFPT permittivity and Born charges with their ground state (4 atoms, 100 k-points, further k-points of its own for the field's response): 15 s on 4 vCPUs (AMD EPYC).", "Our DFT code, RPA@r²SCAN dielectric matrix at one q-point with its ground state (4 atoms, 4 k-points, 968 empty bands, 150 eV screening cutoff): 8 s on 16 vCPUs (Intel Xeon).", "Our DFT code, DD-RSH-CAM single point (4 atoms, 100 k-points): 9 s on 16 vCPUs (AMD EPYC).", "Our DFT code, r²SCAN single point, 2 runs (4 atoms): 4 s (100 k-points) and 6 s (392 k-points) on 4 vCPUs (AMD EPYC).", "Our DFT code, r²SCAN single point with band energies, 2 runs (4 atoms, 100 k-points): 4 s (bands at 8 k-points) and 6 s (bands at 68 k-points) on 4 vCPUs (AMD EPYC).", "Our DFT code, HSE06 single point (4 atoms, 100 k-points): 10 s on 16 vCPUs (AMD EPYC).", "Our DFT code, r²SCAN single point with band energies (4 atoms, 196 k-points, bands at 4 k-points): 5 s on 4 vCPUs (AMD EPYC).", "Our DFT code, r²SCAN DFPT Γ-point phonons, permittivity and Born charges with their ground state (4 atoms, 100 k-points, further k-points of its own for the field's response): 23 s on 4 vCPUs (AMD EPYC).", "pydefect, finite-size charge corrections, 17 runs: 1 to 3 s each on 4 vCPUs (AMD EPYC), summing to 35 s.", "Its runs, timed or not, include those on the perfect crystal, and the semilocal search for the defect's structures."]}}